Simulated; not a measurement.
{"formula": "InAlN2", "space_group": "Pmc2_1", "property": "point defect", "of": {"defect": "N on In's site"}, "method": {"name": "DD-RSH-CAM supercell at one k-point, with the atoms held where r²SCAN left them after a search in PBEsol, and corrected for its size", "program": "VASP 6.6.1, with our DFT code for the band gap and the permittivities, and pydefect 0.10.1 for the correction", "known_error": "This sort of defect wasn't checked systematically, but donors' levels deeper than 0.1 eV were 0.4 eV from measured ones on average, and anion vacancies' 0.2 eV."}, "notes": ["Charges from +2 to −2 were calculated, in a supercell of 64 atoms whose images lie 10.3 Å apart. There, at one mean-value k-point, away from Γ, VASP relaxed 16 defect structures with PBEsol, and then, with r²SCAN, the best at each charge that the defect held. A relaxation stops, often at its first step in the second functional, once it is predicted to gain under 4 meV more in the first or 8 meV in the second, and that gain is counted. One that runs out of steps may have up to 50 meV left. The size correction (after Kumagai and Oba) uses a static permittivity of 9.6 to 11.0 by axis.", "VASP then ran DD-RSH-CAM on four of the defect's structures and on the perfect cell, with the atoms held. Those are the states that were stable in r²SCAN or might become so, and the hybrid hasn't tested any other charge. The valence-band top is the perfect cell's highest level, moved by r²SCAN's step from its k-point to the true top, and the gap of 2.9 eV is DD-RSH-CAM's by our DFT code. DD-RSH-CAM's share of exact exchange falls from 100% at short range to 18% at long range, which is the inverse of the crystal's electronic permittivity, and is half way between at 0.4 Å.", "Only the nearest neighbours are listed, so longer bonds may be left out.", "The remaining notes are on the crystal's structure and ground state.", "The gap in r²SCAN is typically 20 to 30% too narrow, by our tests."], "caution": "Some of these results are doubtful; see the notes after them.", "structure": {"cell": {"a": 3.294, "b": 5.771, "c": 5.372}, "sites": [["In", "2a", 0, 0.176, 0], ["Al", "2b", 0.5, 0.3394, 0.4984], ["N", "2a", 0, 0.1893, 0.5937], ["N", "2b", 0.5, 0.3659, 0.1484]], "relaxed_in": "r²SCAN", "starting_structure": "an ordered model of a disordered alloy, made by putting other elements into a structure from the Materials Project or the Crystallography Open Database and relaxing it with the learned potential PET-OMat"}, "values": {"host_band_gap_eV": 2.89, "stable_charges": null, "transition_levels": [{"charges": "+2/+1", "above_valence_band_eV": 0.97, "below_conduction_band_eV": 1.92}, {"charges": "+1/0", "above_valence_band_eV": 1.58, "below_conduction_band_eV": 1.31}, {"charges": "0/-1", "above_valence_band_eV": 2.3, "below_conduction_band_eV": 0.59}]}, "ground_state": {"method": "r²SCAN", "program": "our DFT code", "energy_above_hull_meV_per_atom": 39, "magnetic_order": "none"}, "notes_on_the_results": {"notes": ["The study in r²SCAN has these doubts. A separate search, for the crystal's doping limits, found this defect lower, with a formation energy at the valence-band top of 3.97 eV at a charge of +3. So which charges are stable isn't settled, nor is any level or energy that this undercuts. The hybrid ran only on its structures, so a level beside a charge of +3 isn't settled here either.", "As the Fermi level rises through the gap, the defect's charge seems to go from +2 to +1, then 0, then −1. (+2/+1) lies 0.97 eV above the valence-band top and 1.92 eV below the conduction-band bottom. (+1/0) lies 1.58 eV above the valence-band top and 1.31 eV below the conduction-band bottom. (0/−1) lies 2.30 eV above the valence-band top and 0.59 eV below the conduction-band bottom.", "Counting from the valence-band top, the study from r²SCAN's energies, in HSE06's gap of 2.5 eV, has (+2/+1) at 0.67 eV; (+1/0) at 1.24 eV; (0/−1) at 2.02 eV. That puts (+2/+1) 1.83 eV, (+1/0) 1.26 eV and (0/−1) 0.49 eV below HSE06's conduction-band bottom.", "At a charge of +2, it has 3 N at 1.32 to 1.41 Å, where In had 4 N at 2.13 to 2.18 Å (of which 1 N is now 3.07 Å away), and lies 0.8 Å off the site, and one N atom has moved 0.9 Å towards the defect's site. At a charge of +1, with one unpaired electron and 74% of the atoms' spin on one N, it has 2 N at 1.35 Å, where In had 4 N at 2.13 to 2.18 Å (of which 2 N are now 2.76 to 2.94 Å away), and lies 0.7 Å off the site. At a charge of 0, it has 2 N at 1.35 Å, where In had 4 N at 2.13 to 2.18 Å (of which 2 N are now 3.02 to 3.30 Å away), and lies 1.1 Å off the site. At a charge of −1, with one unpaired electron and 76% of the atoms' spin on one N, it has 2 N at 1.44 Å, where In had 4 N at 2.13 to 2.18 Å (of which 2 N are now 2.98 to 3.20 Å away), and lies 1.0 Å off the site.", "At a charge of +2, DD-RSH-CAM leaves a force of 1.9 eV/Å, net of any in the perfect cell, on an atom, so that state might gain up to some tenths of an eV by relaxing.", "The remaining notes are on the crystal's structure and ground state.", "Another structure of this formula, one from the Materials Project in space group Pna2_1, lies 26 meV per atom below the crystal."]}, "run_times": {"this_property": ["Our DFT code, r²SCAN DFPT permittivity and Born charges with their ground state (8 atoms, 144 k-points, further k-points of its own for the field's response): 15 s on 16 vCPUs (AMD EPYC).", "Our DFT code, RPA@r²SCAN dielectric matrix at one q-point with its ground state (8 atoms, 4 k-points, 917 empty bands, 150 eV screening cutoff): 14 s on 16 vCPUs (AMD EPYC).", "Our DFT code, DD-RSH-CAM single point (8 atoms, 108 k-points): 25 s on 16 vCPUs (AMD EPYC).", "Our DFT code, DD-RSH-CAM's screened stand-in single point with band energies (8 atoms, 108 k-points, bands at 2 k-points): 31 s on 16 vCPUs (AMD EPYC).", "Our DFT code, r²SCAN single point (8 atoms, 90 k-points): 6 s on 4 vCPUs (AMD EPYC).", "Our DFT code, HSE06 single point with band energies (8 atoms, 108 k-points, bands at 2 k-points): 31 s on 16 vCPUs (AMD EPYC).", "Our DFT code, r²SCAN single point with band energies (8 atoms, 250 k-points, bands at 4 k-points): 8 s on 4 vCPUs (AMD EPYC).", "Our DFT code, r²SCAN DFPT Γ-point phonons, permittivity and Born charges with their ground state (8 atoms, 144 k-points, further k-points of its own for the field's response): 22 s on 16 vCPUs (AMD EPYC).", "pydefect, finite-size charge corrections, 18 runs: 2 to 3 s each on 4 vCPUs (AMD EPYC), summing to 38 s.", "Its runs, timed or not, include those on the perfect crystal, and the semilocal search for the defect's structures."]}}